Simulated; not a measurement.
{"formula": "Ca3Cu6Si2", "space_group": "Im-3m", "property": "electron–phonon coupling and superconductivity", "method": {"name": "An attempt at harmonic phonons and their coupling to the electrons by linear response in r²SCAN, without spin–orbit coupling, and then at the isotropic Eliashberg equations, with an assumed μ* of 0.13, the conventional value (arXiv:cond-mat/9604124), which we take at the phonons' root mean square energy", "program": "dft", "known_error": "In our tests on 39 superconductors it gave 0.3 to 5.5 times the measured transition temperature, and typically 1.3 times, on 20 its λ was typically 1.5 times the value inferred from experiment, and a few metals that hardly superconduct, or don't, got transitions of up to 12 K."}, "caution": "Some of these results are doubtful; see the notes after them.", "values": {"electron_phonon_coupling_lambda": null, "superconducting_temperature_K": null}, "structure": {"cell": {"a": 8.999}, "sites": [["Ca", "12e", 0.2814, 0, 0], ["Cu", "24h", 0, 0.3287, 0.3287], ["Si", "8c", 0.25, 0.25, 0.25]], "relaxed_in": "r²SCAN", "starting_structure": "a calculated one from the Alexandria database"}, "ground_state": {"method": "r²SCAN", "program": "dft", "energy_above_hull_meV_per_atom": 23, "magnetic_order": "ferromagnetic", "kind_of_order_is_decided_in_this_method": false}, "notes_on_the_results": {"notes": ["No value is given. The ground state has moments, which a run in PBEsol didn't keep, and this calculation is of the crystal without them.", "The run's numbers follow all the same. They may be far off.", "The DFT code relaxed the crystal again in r²SCAN, where its volume is 0.2% larger. Linear response gave its harmonic phonons and their coupling to the electrons, on a mesh that stands for a supercell 16 Å wide. The electrons' smearing of 0.4 eV, with which the phonons were calculated, can hide a weak charge-density wave. For the sums over the Fermi surface, the phonons and their coupling were interpolated onto a much denser mesh.", "Coupling: λ = 0.31, with 0.36 states per eV per atom at r²SCAN's Fermi level. The phonons that couple have a logarithmic mean of 14.5 meV and a root mean square of 18.5 meV, so λ⟨ω²⟩ = 105 meV². That product goes inversely as the mass of the atoms that move, so it weighs light atoms most, and compares the strength of scattering only between crystals of like masses. The highest phonon is 38.7 meV.", "Phonons under 15.0 meV give half of λ. By wavevector, the 47% of the zone that couples most strongly gives half. The three lowest of the 66 branches give 18%. By the atoms that move, Ca gives 0.07, Cu gives 0.19 and Si gives 0.04.", "Transition: the isotropic Eliashberg equations give none down to 0.1 K with an assumed repulsion of μ* = 0.13, or even 0.10.", "The coupling makes the electrons 1 + λ = 1.31 times as heavy, and with that their heat capacity over the temperature is γ = 12.21 mJ/(mol K²) per formula unit. The bands alone give a plasma energy of E = 3.1 eV and a Fermi speed of v = 0.41 × 10⁶ m/s, in the mean over directions. With no isotropic transition, no gap, penetration depth or coherence length is given.", "With an eighth of the points on the mesh for the Fermi surface, λ comes out 1% higher. The full mesh's density of states is within 3% of the converged one. The phonons' own mesh wasn't refined.", "The remaining notes are on the crystal's structure and ground state.", "The magnetic order is undecided, since a rougher run with opposed spins, which are slight within the atomic spheres, ended near or below parallel spins and wasn't followed up. DFT often gives a metal weak moments that the real one lacks, so this one's may not be real."]}, "run_times": {"this_property": ["r²SCAN single point, 2 runs (22 atoms): 5 s (3×3×3 k-mesh) and 13 s (7×7×7 k-mesh) on 4 vCPUs (AMD EPYC).", "r²SCAN relaxation (22 atoms, 5×5×5 k-mesh, 4 steps): 8 s on 16 vCPUs (Intel Xeon).", "r²SCAN DFPT electron–phonon coupling with its ground state, Boltzmann resistivity and Eliashberg equations (22 atoms, 4×4×4 k-mesh, 2×2×2 q-mesh, 12×12×12 fine k- and q-mesh): 16 min on 60 vCPUs (Intel Xeon).", "Together these used 16 vCPU-hours."]}}